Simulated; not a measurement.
{"formula": "Rh4Zn3Sn", "space_group": "R-3m", "property": "Mössbauer parameters", "of": {"nucleus": "119Sn"}, "method": {"name": "r²SCAN", "program": "dft", "known_error": "In our tests its isomer shifts missed 27 measured ones by 0.12 mm/s on average, and its splittings were typically a quarter off, and too large for tin(II)."}, "notes": ["The parameters are for atoms at rest. Velocities are for the γ ray of 23.87 keV. The splitting has the sign of eQVzz, for the excited level's tabulated quadrupole moment Q of −132 mb (Stone, IAEA, INDC(NDS)-0833, 2021).", "The isomer shift is against CaSnO₃ or SnO₂, from the density at the nucleus by a straight line that is fitted to the measured shifts of 27 sites. How well it ranks similar crystals hasn't been tested.", "Spin–orbit coupling is left out, which can move the gradients at and beside Sn. In our tests it moved some heavy elements' by next to nothing, and Bi's in Bi₂Se₃ by over half."], "structure": {"cell": {"a": 4.303, "c": 21.122}, "sites": [["Rh", "6c", 0, 0, 0.124], ["Rh", "6c", 0, 0, 0.3746], ["Zn", "3a", 0, 0, 0], ["Zn", "6c", 0, 0, 0.2541], ["Sn", "3b", 0, 0, 0.5]], "relaxed_in": "r²SCAN", "starting_structure": "a calculated one from the Alexandria database"}, "values": {"sites": {"Sn": {"isomer_shift_mm_per_s": 1.28, "quadrupole_splitting_mm_per_s": -0.01, "Vzz_1e21_V_per_m2": 0.104, "asymmetry": 0, "Vzz_axis": "along c (towards a neighbouring Rh)"}}}, "ground_state": {"method": "r²SCAN", "program": "dft", "energy_above_hull_meV_per_atom": 0, "magnetic_order": "none"}, "notes_on_the_results": {"notes": ["By Löwdin's projections, Sn's valence shell holds 1.33 s and 2.92 p electrons, of which the p orbital along the axis of Vzz holds 0.97 electrons, and the two across it 0.97 each on average. These counts move charge from anions to cations, so they compare only between sites with like neighbours, and to about 0.03 electron. In our tests an imbalance of under 0.2 electron followed the gradient poorly. In a few test crystals an s electron was worth about +3.6 mm/s of shift, and a p electron −0.4."]}, "run_times": {"this_property": ["r²SCAN single point with electric field gradients (8 atoms, 4,000 k-points): 20 s on 16 vCPUs (AMD EPYC).", "r²SCAN single point with electric field gradients (8 atoms, 1,728 k-points): 35 s on 4 vCPUs (AMD EPYC).", "r²SCAN single point (8 atoms, 864 k-points): 23 s on 4 vCPUs (AMD EPYC).", "Together these used 9.2 vCPU-minutes."]}}